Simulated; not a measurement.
{"formula": "HgS", "space_group": "P3_221", "property": "surface energy and band edges", "of": {"face": "(1 0 -1 0)", "termination": "half a plane of S, with Hg at 0.78 Å beneath it as cut"}, "method": {"name": "r²SCAN+rVV10 on a slab, with HSE06 for the band edges that are marked so", "program": "dft", "known_error": "In our tests on ten faces, ionisation energies were on average 0.4 eV off in HSE06 and 0.8 in r²SCAN, and up to 1.1 and 1.7 too low (MgO), and seven faces' affinities 0.3 and 0.4 eV off on average, and up to 0.9 and 1.2; the surface energy is untested."}, "notes": ["Layers, chains or molecules can stay where the learned potential left them, with forces under the limit, so the outer atoms' moves are unsure.", "The cut leaves half of one plane on each side, and a face that ends in a whole plane can have very different values.", "The cut breaks only long contacts, 10.1 Hg–S (3.11 Å) per nm², for the two new faces together.", "The slab is bare and stoichiometric. A learned potential (PET-OMat) chose its cut and starting positions, from which r²SCAN+rVV10 relaxed it, with its middle held. A reconstruction may have been missed.", "The values leave out spin–orbit coupling.", "The remaining notes are on the crystal's structure and ground state.", "The gap in r²SCAN+rVV10 is typically 20 to 30% too narrow, by our tests."], "values": {"surface_energy_J_per_m2": 0.33, "ionisation_energy_eV": 6.09, "electron_affinity_eV": 4.45, "ionisation_energy_hse06_eV": 6.44, "electron_affinity_hse06_eV": 4.23, "gap_at_face_eV": 1.64, "tensile_surface_stress_averaged_over_directions_N_per_m": 0.1, "outer_atoms_move_out_from_slab_middle_A": {"S": 0.08}}, "measured": ["Measured on HgS (phase not stated): ionisation energy 5.9 eV (photoelectric threshold)."], "structure": {"cell": {"a": 4.161, "c": 9.533}, "sites": [["Hg", "3a", 0.277, 0, "2/3"], ["S", "3b", 0.5075, 0, "1/6"]], "relaxed_in": "r²SCAN+rVV10", "starting_structure": "a measured one from the Crystallography Open Database", "slab": {"atoms": 36, "thickness_A": 21.6, "surface_cell": {"a": 4.16, "b": 9.53, "gamma": 90.0}}}, "ground_state": {"method": "r²SCAN+rVV10", "program": "dft", "energy_above_hull_meV_per_atom": 0, "magnetic_order": "none"}, "run_times": {"this_property": ["The learned potential PET-OMat, first guess at the structure, which DFT may not use (6 atoms): 10 s on 4 vCPUs (AMD EPYC).", "The learned potential PET-OMat, screening and relaxations of candidate slabs, 3 runs (at most 128 atoms): from 74 s (1 face) to 3.8 min (13 faces) on 16 vCPUs, summing to 6.3 min.", "r²SCAN+rVV10 relaxation in a fixed cell, 6 runs (cell with vacuum): from 99 s (24 atoms, 8 k-points, 6 steps) to 6.8 min (48 atoms, 6 k-points, 4 steps) on 16 vCPUs (AMD EPYC), summing to 22 min.", "r²SCAN+rVV10 single point, 7 runs (cell with vacuum): from 24 s (24 atoms, 15 k-points) to 2.6 min (42 atoms, 10 k-points) on 16 vCPUs, summing to 9.0 min.", "r²SCAN+rVV10 single point, 6 runs: from 8 s (6 atoms, 108 k-points) to 2.3 min (30 atoms, 6 k-points, cell with vacuum) on 4 vCPUs (AMD EPYC), summing to 5.3 min.", "r²SCAN+rVV10 single point with band energies, 3 runs (cell with vacuum): from 2.5 min (42 atoms, 10 k-points, bands at 21 k-points) to 4.7 min (48 atoms, 9 k-points, bands at 17 k-points) on 16 vCPUs (AMD EPYC), summing to 11 min.", "r²SCAN+rVV10 single point with band energies, 2 runs (6 atoms, bands at 1 k-point): 5 s (72 k-points) and 5 s (75 k-points) on 4 vCPUs (AMD EPYC).", "HSE06 single point with band energies (6 atoms, 72 k-points, bands at 2 k-points): 36 s on 16 vCPUs (Intel Xeon).", "HSE06 single point, 3 runs (cell with vacuum): from 7.0 min (24 atoms, 6 k-points) to 15 min (30 atoms, 6 k-points) on 16 vCPUs (AMD EPYC), summing to 33 min.", "Together these used 22 vCPU-hours.", "These runs were for 3 cuts of its faces together."]}}